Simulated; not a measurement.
{"what": "The passage of one Mo atom through monolayer 1H-WS₂ with one S vacancy in the upper face.", "series": ["Metals through monolayer 1H-WS₂ with one S vacancy in the upper face (the metal changes)", "Mo through openings in monolayer 1H-WS₂ (the opening changes)", "Mo through sheets with one chalcogen vacancy in the upper face (the sheet changes)"], "method": "Plane-wave PAW DFT in our DFT code, with a smooth cutoff about 450 eV, Gaussian smearing of 0.01 eV, a dipole correction and a search for lower electronic states at each minimum and top. Structures, and every value that names no other method, are from r²SCAN+rVV10 on Γ alone, at its own lattice constant. The values of HSE06+rVV10, rev-vdW-DF2, RPBE are single points at those structures, and not their own minima or saddles. HSE06's rVV10 has our DFT code's own fitted damping. RPBE has no dispersion. Each value under energies includes the change that r²SCAN+rVV10 gave on a Γ-centred 3×3 k-mesh. The periodic cell is neutral, with one guest, and the sheet free-standing, with no substrate, metal film or field. Energies are static, with no zero-point or thermal terms, and with collinear spin and no spin–orbit coupling.", "search": "The learned potential PET-MAD-S 1.6 proposed the structures: it dropped the atom on up to ten spots of each face (or of one, where they're alike) and put it at 16 random places in the sheet, all within 2.4 Å of the defect's middle, and relaxed 13 ways through, of which 3 had their minima relaxed in DFT. The minima and tops given here were then relaxed in r²SCAN+rVV10, with every atom free and the cell fixed, the tops by a climbing elastic band. The atom was also dropped into the widest channel in r²SCAN+rVV10 itself. The path is the lowest over all those hops, which may be joined through copies by symmetry. Hops that looked far lower than the highest weren't climbed. No path was tried on which the atom stays behind in place of one of the sheet's, so a lower route may exist.", "lab_check": "The barriers are unchecked, as we found no measured one for a metal's passage through a known opening. Against related measurements, mostly on supported sheets or bulk crystals, r²SCAN+rVV10 missed two of our marks. Taking a top under the free atom's energy plus 0.3 eV as passable, it gave 4 of 5 reported outcomes (3 of them inferred with DFT's help), but not the only one that was blocked, Au at bilayer silica. For K on graphene it gave a binding 46% (0.46 eV) stronger, and a height just over 7% lower, than those on graphite, against marks of 25% and 7%. It met our marks on 6 bond lengths in graphene's holes (1.2% off on average; 4 are EXAFS fits of N-doped carbon powders) and on adatoms' sites and magnetism (5 of 6 right, but not Co's site).", "known_errors": "The search can miss a lower path or minimum. A second one, with other random starts and twice the effort, moved 5 of 58 random cases' barriers by over 0.1 eV: one down by 0.4 eV (53%), and four up by 8 to 14%. Another learned potential led DFT to a barrier over 0.1 eV lower in 2 of 27 (by 4 to 5%), and to such a deeper minimum in 1 of 28 (by 7% of its binding). Cells about twice as large moved 10 barriers by 0.05 eV on average (1.5% of their mean, but 45% of the smallest), and their binding energies by up to 7%, though the cases that depend most on the k-mesh weren't among them. In 4 cases VASP, on the same structures, differed by up to 0.02 eV in the barrier (at most 8%) and up to 0.13 eV in the binding energy (29% of that one).", "definitions": "A minimum counts if the guest has pulled none of the sheet's atoms from its place and lies within 3.2 Å of the defect's axis, or else only where no other was found. A landing is the lowest such one that an atom dropped from that side relaxed into, which can lie within the sheet, or at which the proposed paths stopped at over 2.1 Å from the middle on that side, if the way from there has the same top. A barrier is the path's top over that landing, so it leaves out the energy to get away again afterwards. The binding energy is the free atom's and the empty sheet's, less that of the deepest minimum that counts, which needn't lie on the path. A height is over the sheet's middle plane, as that lies about the atom. The solid metal is bcc Mo.", "empty_sheet": {"cell": "W27S53", "unstrained_lattice_constant_A": 3.17, "faces_are_alike": false, "widest_straight_channel_radius_to_the_nuclei_A": 1.76, "cell_moment_muB": {"r²SCAN+rVV10": 0.0, "HSE06+rVV10": 0.0, "rev-vdW-DF2": 0.0, "RPBE": 0.0}, "highest_filled_and_lowest_empty_level_from_the_upper_vacuum_eV": {"r²SCAN+rVV10": [-5.93, -4.42], "HSE06+rVV10": [-6.2, -4.24]}, "about": "This is the lowest form that was found from starts near the plain cut. One whose atoms have hopped to other sites could be lower.", "largest_move_as_the_opening_relaxed_A": 0.14}, "free_atom_moment_muB": {"r²SCAN+rVV10": 6.0, "HSE06+rVV10": 6.0, "rev-vdW-DF2": 6.0, "RPBE": 6.0}, "outcome": "On the way from below the atom meets a trap, out of which it has to climb about 3.7 eV in r²SCAN+rVV10, more than the barrier from that side. In r²SCAN+rVV10 the cell's moment is 2 μB at the upper landing and 0 at the top, so the barrier assumes that the spin changes freely on the way.", "energies": {"barrier_from_above_eV": {"r²SCAN+rVV10": 4.87, "HSE06+rVV10": 4.95, "rev-vdW-DF2": 4.58, "RPBE": 5.0}, "barrier_from_below_eV": {"r²SCAN+rVV10": 2.46, "HSE06+rVV10": 2.55, "rev-vdW-DF2": 1.89, "RPBE": 2.61}, "binding_energy_eV": {"r²SCAN+rVV10": 3.53, "HSE06+rVV10": 3.72, "rev-vdW-DF2": 4.08, "RPBE": 2.98}, "top_over_the_free_atom_eV": {"r²SCAN+rVV10": 1.34, "HSE06+rVV10": 1.23, "rev-vdW-DF2": 0.5, "RPBE": 2.02}, "deepest_minimum_over_the_solid_metal_eV": {"r²SCAN+rVV10": 2.46}, "top_over_the_solid_metal_eV": {"r²SCAN+rVV10": 7.34}, "deepest_minimum_over_an_adatom_on_the_perfect_sheet_eV": {"r²SCAN+rVV10": -2.72, "HSE06+rVV10": -2.93, "rev-vdW-DF2": -3.1, "RPBE": -2.67}, "top_over_an_adatom_on_the_perfect_sheet_eV": {"r²SCAN+rVV10": 2.15, "HSE06+rVV10": 2.02, "rev-vdW-DF2": 1.48, "RPBE": 2.33}}, "agreement": {"barrier_from_above": "The 4 functionals span 0.42 eV (9% of r²SCAN+rVV10's value), and agree on the sign.", "binding_energy": "The 4 functionals span 1.10 eV (31% of r²SCAN+rVV10's value), and agree on the sign.", "top_over_the_free_atom": "The 4 functionals span 1.52 eV (113% of r²SCAN+rVV10's value), and agree on the sign."}, "rates": {"about": "log₁₀ of the passages a second of an atom at the upper landing, by Arrhenius's law with an assumed, and not calculated, attempt frequency of 10¹³ per second. It leaves out getting away on the far side, and the atom's leaving by easier ways.", "at_100_C": {"r²SCAN+rVV10": -52.8, "HSE06+rVV10": -53.9, "rev-vdW-DF2": -48.9, "RPBE": -54.5, "spread_in_decades": 5.7}, "at_400_C": {"r²SCAN+rVV10": -23.5, "HSE06+rVV10": -24.1, "rev-vdW-DF2": -21.3, "RPBE": -24.4, "spread_in_decades": 3.1}}, "landing_from_above": {"height_A": 1.98, "nearest_neighbours_A": {"W": [2.63, 2.66, 2.68]}, "guest_hirshfeld_moment_muB": 1.94, "guest_bader_charge_e": 0.54, "largest_move_of_a_sheet_atom_A": 0.06, "cell_moment_muB": {"r²SCAN+rVV10": 2.0, "HSE06+rVV10": 2.0, "rev-vdW-DF2": 2.0, "RPBE": 2.0}, "highest_filled_and_lowest_empty_level_from_the_upper_vacuum_eV": {"r²SCAN+rVV10": [-5.2, -4.55], "HSE06+rVV10": [-5.76, -4.13]}}, "landing_from_below": {"height_A": -3.01, "nearest_neighbours_A": {"S": [2.43, 2.43, 2.48], "W": [2.93]}, "guest_hirshfeld_moment_muB": 3.81, "guest_bader_charge_e": 0.86, "largest_move_of_a_sheet_atom_A": 0.2, "cell_moment_muB": {"r²SCAN+rVV10": 4.0, "HSE06+rVV10": 4.0, "rev-vdW-DF2": 4.0, "RPBE": 4.0}, "highest_filled_and_lowest_empty_level_from_the_upper_vacuum_eV": {"r²SCAN+rVV10": [-4.98, -4.35], "HSE06+rVV10": [-5.28, -4.18]}}, "top_of_the_path": {"height_A": 0.34, "nearest_neighbours_A": {"W": [2.33, 2.56, 2.58], "S": [2.34, 2.36, 2.63, 2.64]}, "guest_hirshfeld_moment_muB": 0.26, "guest_bader_charge_e": 0.76, "sheet_bonds_opened": ["S–W from 2.40 to 4.04 Å", "S–W from 2.39 to 3.53 Å"], "sheet_bonds_made": ["S–W from 3.88 to 2.52 Å", "S–W from 3.93 to 2.60 Å"], "largest_move_of_a_sheet_atom_A": 1.37, "cell_moment_muB": {"r²SCAN+rVV10": 0.0, "HSE06+rVV10": 0.0, "rev-vdW-DF2": 0.0, "RPBE": 0.0}, "highest_filled_and_lowest_empty_level_from_the_upper_vacuum_eV": {"r²SCAN+rVV10": [-5.23, -4.82], "HSE06+rVV10": [-5.53, -4.71]}, "energy_of_bending_the_sheet_alone_eV": 7.3}, "path": {"about": "From above to below, in r²SCAN+rVV10, without the finer mesh. Energies count from the landing from above, and the images' include the smearing's entropy.", "steps": [{"minimum_eV": 0.0, "height_A": 1.98, "nearest_neighbours_A": {"W": [2.63, 2.66, 2.68]}}, {"hop": "climbed", "top_eV": 4.75, "images_height_A": [1.98, 1.87, 1.65, 1.48, 1.13, 1.1, 0.73, 0.34, 0.06], "images_eV": [0.0, 0.58, 0.87, 1.66, 2.79, 3.11, 4.35, 4.75, 4.51], "images_cell_moment_muB": [2.0, 2.0, 0.0, 0.0, 0.0, 0.0, 0.0, 0.0, 0.0]}, {"minimum_eV": 4.51, "height_A": 0.06, "nearest_neighbours_A": {"S": [2.34, 2.37, 2.52, 2.52, 2.78], "W": [2.36, 2.49, 2.54, 3.35]}}, {"hop": "climbed", "top_eV": 4.75, "images_height_A": [0.06, -0.12, -0.38, -0.86, -1.07, -0.91, -0.5, -0.23, -0.03], "images_eV": [4.51, 4.75, 4.56, 3.46, 3.02, 2.02, 1.3, 1.4, 1.08], "images_cell_moment_muB": [0.0, 0.0, 0.0, 0.0, 0.0, 0.0, 0.0, 2.0, 2.0], "its_dips_relaxed": [{"minimum_eV": 1.08, "height_A": -0.03, "nearest_neighbours_A": {"S": [2.4, 2.41, 2.42, 2.42, 2.42], "W": [2.7, 3.14, 3.14, 3.15, 3.18, 3.18, 3.18]}}]}, {"minimum_eV": 1.08, "height_A": -0.03, "nearest_neighbours_A": {"S": [2.4, 2.41, 2.42, 2.42, 2.42], "W": [2.7, 3.13, 3.14, 3.15, 3.18, 3.18, 3.18]}}, {"hop": "climbed", "top_eV": 3.51, "images_height_A": [-0.03, -0.37, -1.18, -1.69, -1.75, -1.69, -1.71, -2.27, -3.31], "images_eV": [1.08, 1.49, 2.26, 2.18, 3.23, 3.51, 2.11, 3.17, 2.6], "images_cell_moment_muB": [2.0, 0.0, 0.0, 0.0, 2.0, 2.0, 2.0, 2.0, 4.0], "its_dips_relaxed": [{"minimum_eV": 1.83, "height_A": -1.54, "nearest_neighbours_A": {"W": [2.18, 3.31, 3.31], "S": [2.29, 2.29, 2.29]}}, {"minimum_eV": 1.28, "height_A": -1.96, "nearest_neighbours_A": {"S": [2.13, 2.46, 2.51], "W": [2.6, 2.64, 3.1]}}]}, {"minimum_eV": 2.6, "height_A": -3.31, "nearest_neighbours_A": {"S": [2.54, 2.54, 2.56]}}, {"hop": "climbed", "top_eV": 2.65, "images_height_A": [-3.31, -3.44, -3.46, -3.46, -3.24, -3.01], "images_eV": [2.6, 2.64, 2.65, 2.64, 2.49, 2.4], "images_cell_moment_muB": [4.0, 4.0, 4.0, 4.0, 4.0, 4.0]}, {"minimum_eV": 2.4, "height_A": -3.01, "nearest_neighbours_A": {"S": [2.43, 2.43, 2.48], "W": [2.93]}}], "crosses_this_far_from_the_axis_A": 1.8, "higher_paths_tops_eV": [5.07, 5.12]}, "structures": {"about": "Cartesian positions in Å, from r²SCAN+rVV10, of the guest and of 24 of the sheet's atoms about its way.", "cell": [[14.265, 8.236, 0.0], [-14.265, 8.236, 0.0], [0.0, 0.0, 17.0]], "empty": ["W 3.14 -1.81 -0.03", "W 1.51 0.87 -0.09", "S 3.07 0.00 1.52", "S 3.16 0.02 -1.60", "W -1.51 0.87 -0.09", "S 0.00 0.00 -1.70", "S -1.54 2.66 1.52", "S -1.60 2.73 -1.60", "W 0.00 3.63 -0.03", "S 1.54 2.66 1.52", "S 1.60 2.73 -1.60", "W -1.57 -4.56 0.00", "W -3.14 -1.81 -0.03", "S -1.54 -2.66 1.52", "S -1.56 -2.75 -1.60", "W 1.57 -4.56 0.00", "W 0.00 -1.75 -0.09", "S 1.54 -2.66 1.52", "S 1.56 -2.75 -1.60", "S -4.72 -2.72 1.56", "S -4.76 -2.75 -1.56", "W -4.73 0.92 0.01", "S -3.07 0.00 1.52", "S -3.16 0.02 -1.60"], "landing_from_above": ["Mo -0.03 -0.05 1.85", "W 3.18 -1.83 -0.04", "W 1.55 0.89 -0.11", "S 3.08 -0.01 1.52", "S 3.20 -0.01 -1.61", "W -1.55 0.89 -0.12", "S 0.00 0.00 -1.72", "S -1.52 2.66 1.52", "S -1.59 2.78 -1.61", "W 0.00 3.66 -0.04", "S 1.53 2.67 1.52", "S 1.59 2.78 -1.61", "W -1.58 -4.56 0.00", "W -3.18 -1.83 -0.05", "S -1.55 -2.64 1.51", "S -1.62 -2.77 -1.62", "W 1.58 -4.55 0.00", "W 0.00 -1.79 -0.13", "S 1.55 -2.64 1.52", "S 1.62 -2.77 -1.62", "S -4.74 -2.73 1.56", "S -4.79 -2.76 -1.57", "W -4.74 0.91 0.00", "S -3.08 -0.02 1.52", "S -3.21 -0.01 -1.62"], "landing_from_below": ["Mo 0.00 -1.98 -3.17", "W 3.17 -1.80 -0.05", "W 1.49 0.91 -0.09", "S 3.05 0.01 1.52", "S 3.17 0.03 -1.59", "W -1.49 0.92 -0.09", "S 0.00 0.06 -1.75", "S -1.52 2.67 1.54", "S -1.61 2.75 -1.60", "W 0.00 3.64 -0.03", "S 1.52 2.67 1.54", "S 1.61 2.75 -1.60", "W -1.58 -4.58 -0.04", "W -3.17 -1.80 -0.05", "S -1.51 -2.66 1.43", "S -1.73 -2.81 -1.68", "W 1.58 -4.58 -0.04", "W 0.00 -1.83 -0.24", "S 1.51 -2.66 1.43", "S 1.73 -2.81 -1.68", "S -4.72 -2.72 1.57", "S -4.80 -2.75 -1.55", "W -4.74 0.92 0.02", "S -3.05 0.01 1.52", "S -3.18 0.03 -1.59"], "top_of_the_path": ["Mo -1.01 -1.25 0.35", "W 3.55 -2.13 -0.05", "W 1.46 1.28 -0.17", "S 2.89 -0.08 1.39", "S 3.10 -0.08 -1.60", "W -1.61 1.18 -0.15", "S -0.08 0.14 -1.67", "S -1.56 2.84 1.51", "S -1.65 2.92 -1.74", "W -0.04 3.78 -0.11", "S 1.47 2.86 1.54", "S 1.56 2.96 -1.77", "W -1.66 -4.59 0.12", "W -3.47 -1.99 0.09", "S -1.84 -2.86 1.84", "S -1.71 -2.70 -1.37", "W 1.67 -4.65 -0.01", "W 1.26 -1.22 -0.16", "S 1.74 -2.84 1.52", "S 1.85 -2.92 -1.68", "S -4.96 -2.83 1.70", "S -4.92 -2.84 -1.56", "W -4.76 0.89 0.02", "S -3.03 -0.01 1.52", "S -3.24 -0.07 -1.52"]}, "run_times": ["relaxation with r²SCAN+rVV10 in our DFT code (3 atoms): 5 s on 8 vCPUs (AMD EPYC).", "starting structures, relaxed by the learned potential PET-MAD-S 1.6 (80 atoms): 53 s on 4 vCPUs (AMD EPYC).", "r²SCAN+rVV10 relaxations in our DFT code, with searches for lower electronic states, 33 runs (80 to 81 atoms): 63 to 615 s each on 16 vCPUs (AMD EPYC).", "a search for resting places and paths, by the learned potential PET-MAD-S 1.6 (81 atoms): 2,252 s on 8 vCPUs (AMD EPYC).", "r²SCAN+rVV10 climbing elastic band in our DFT code, with a search for lower electronic states at its top, 9 runs (81 atoms): 473 to 2,301 s each on 16 vCPUs (AMD EPYC).", "single points in our DFT code, with searches for lower electronic states, by r²SCAN+rVV10, rev-vdW-DF2, RPBE, 5 runs (1 to 81 atoms): 29 to 595 s each on 16 vCPUs (AMD EPYC).", "HSE06+rVV10 single point in our DFT code, started from r²SCAN+rVV10's, with searches for lower electronic states, 5 runs (1 to 81 atoms): 16 to 51 s each on one H200.", "single points in our DFT code, with searches for lower electronic states, by r²SCAN+rVV10 (80 atoms): 162 s on 16 vCPUs (AMD EPYC).", "r²SCAN+rVV10 relaxation of the solid metal in our DFT code (1 atoms): 9 s on 8 vCPUs (AMD EPYC)."]}